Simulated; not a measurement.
{"formula": "Co10SnB3", "space_group": "Fm-3m", "property": "magnetic moments under pressure", "method": {"name": "r²SCAN, from cells of slightly less and more volume with the shape and atoms relaxed, at 0 K", "program": "dft", "known_error": "In our tests of r²SCAN on three strongly magnetic metals, the net moment's fall with pressure was within 12% of the measured one in two of them, but three times too small in YFe₂, and in 29 crystals whose d ln m/d ln V was 1 or more, another meta-GGA found no magnetic order in half, and typically differed by a factor of two in the rest."}, "notes": ["The values leave out spin–orbit coupling.", "The remaining notes are on the crystal's structure and ground state.", "r²SCAN puts the magnetic metals Cr, Fe and Co too low in energy beside many of their compounds, so one that has been made can seem unstable, most of all where that element is among its competing phases. r²SCAN puts grey tin, the reference for Sn, about 0.1 eV per atom too far below white tin, the metal (against the real difference in Mehl et al., arXiv:2010.07168). So a metal's formation energy can be about 0.1 eV too high for each Sn atom, as our fit to measured intermetallics also finds, with a wide scatter. That changes its energy above the hull only where elemental Sn is a competing phase.", "r²SCAN can give a metal moments that are too large, or that the real one lacks, and can choose the wrong order."], "structure": {"cell": {"a": 10.462}, "sites": [["Co", "32f", 0.3853, 0.3853, 0.3853], ["Co", "48h", 0, 0.1685, 0.1685], ["Sn", "8c", 0.25, 0.25, 0.25], ["B", "24e", 0.276, 0, 0]], "relaxed_in": "r²SCAN", "starting_structure": "a calculated one from the Alexandria database"}, "values": {"log_moment_slope_with_log_volume": 1.33, "hydrostatic_bulk_modulus_GPa": 227}, "ground_state": {"method": "r²SCAN", "program": "dft", "energy_above_hull_meV_per_atom": 81, "magnetic_order": "ferromagnetic"}, "notes_on_the_results": {"notes": ["With 2% less and more volume (steps of 0.02 in ln V), and the shape and atoms relaxed, in the same magnetic order, the pressure changes by +4.73 and −4.33 GPa, which is a bulk modulus of 227 GPa.", "The integral of the spin density's size, which is 1.00 μB per atom, changes by −2.69% when squeezed and by +2.62% when stretched, so d ln m/d ln V is 1.33. The net moment changes by −0.296 and +0.283 μB per formula unit."]}, "run_times": {"this_property": ["r²SCAN relaxation in a fixed cell, 3 runs (28 atoms, 7×7×7 k-mesh, spin-polarised): from 36 s (4 steps) to 59 s (3 steps) on 16 vCPUs (AMD EPYC), summing to 2.4 min."]}}